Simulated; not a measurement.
{"formula": "Ra2VCl6", "space_group": "P2_1/c", "property": "a calculation that gave no result", "of": {"calculation": "magnetocrystalline anisotropy", "settings": {"functional": "r2SCAN", "self-consistent": false}}, "method": {"name": "magnetocrystalline anisotropy, for the crystal as relaxed in r²SCAN+U+rVV10 (U = 1 eV on V)", "program": "dft"}, "notes": ["The remaining notes are on the crystal's structure and ground state.", "Nearly all the compounds of Ra from which the hull is built are copies of like elements' compounds, so a missing competing phase is likelier than usual.", "In our tests on five chlorides and bromides, the gap in r²SCAN with a U was up to 1.5 eV too narrow.", "r²SCAN+U+rVV10 can choose the wrong magnetic order, or give one to a crystal that really has none."], "caution": "The crystal's structure or ground state is in some doubt; see the notes after the results.", "structure": {"cell": {"a": 6.976, "b": 6.915, "c": 12.043, "beta": 125.27}, "sites": [["Ra", "4e", 0.2541, 0.0221, 0.7509], ["V", "2a", 0, 0, 0], ["Cl", "4e", 0.2103, -0.0036, 0.2484], ["Cl", "4e", 0.2457, 0.7301, 0.0184], ["Cl", "4e", 0.2892, 0.2278, 0.0205]], "relaxed_in": "r²SCAN+U+rVV10 (U = 1 eV on V)", "starting_structure": "a guess, made by putting other elements into another crystal's structure, with its cell estimated from like compounds, by learned potentials and a fit to DFT's volumes"}, "ground_state": {"method": "r²SCAN+U+rVV10", "program": "dft", "energy_above_hull_meV_per_atom": 0, "magnetic_order": "antiferromagnetic"}, "notes_on_the_results": {"notes": ["The anisotropy is not settled, since second variation comes out unstable, and self-consistent runs alone aren't made for an order of so low a symmetry. The finest k-mesh has 24 points, with a smearing of 0.05 eV. An unstable response may be the method's fault, or the calculated collinear order may be no minimum.", "The remaining notes are on the crystal's structure and ground state.", "The crystal's relaxation moved far from the starting structure."]}, "run_times": {"this_calculation": ["r²SCAN single point with force-theorem magnetic anisotropy, stopped by an error, 3 runs (18 atoms, 24 k-points, spin-polarised): 90 s to 2.6 min each on 16 vCPUs (Intel Xeon), summing to 5.7 min.", "r²SCAN single point (18 atoms, 24 k-points, spin-polarised): 89 s on 16 vCPUs (Intel Xeon).", "pymatgen, Ewald sums of magnetic dipoles: 1 s on 4 vCPUs (AMD EPYC).", "Together these used 1.9 vCPU-hours."]}}